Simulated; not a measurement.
{"formula": "Ca3Ag3Zn2", "space_group": "Cmcm", "property": "plasma frequency and Fermi velocity", "method": {"name": "r²SCAN", "program": "The DFT code and BoltzTraP2 26.3.1", "known_error": "In our tests on 28 metals, its plasma frequencies missed the measured ones by 13% in the median and were mostly too high, most of all in the magnets Fe and FeSn, at 1.7 and 2.6 times the measured."}, "notes": ["BoltzTraP2 interpolated the bands from 1831 irreducible k-points. The sums over the Fermi surface are at 300 K, without spin–orbit coupling. The plasma frequency is Drude's, unscreened. All electrons are taken to have one mean free path λ, which isn't calculated. Correlations that make electrons heavier are left out."], "values": {"plasma_frequency_eV": 3.94, "rms_fermi_velocity_1e5_m_per_s": 5.55, "resistivity_times_mean_free_path_1e-16_ohm_m2": 19.5, "lowest_plasma_frequency_eV": 2.71, "highest_plasma_frequency_eV": 4.64, "resistivity_times_mean_free_path_along_best_axis_1e-16_ohm_m2": 14.2, "resistivity_times_mean_free_path_along_worst_axis_1e-16_ohm_m2": 33.6}, "structure": {"cell": {"a": 4.483, "b": 10.876, "c": 15.262}, "sites": [["Ca", "4c", 0, 0.1265, 0.25], ["Ca", "8f", 0, 0.4135, 0.106], ["Ag", "4c", 0, 0.8316, 0.25], ["Ag", "8f", 0, 0.1194, 0.0389], ["Zn", "8f", 0, 0.2902, 0.5989]], "relaxed_in": "r²SCAN", "starting_structure": "a calculated one from the Alexandria database"}, "ground_state": {"method": "r²SCAN", "program": "dft", "energy_above_hull_meV_per_atom": 3, "magnetic_order": "none"}, "notes_on_the_results": {"notes": ["The plasma frequency is 4.64 eV along a, 4.21 along c and 2.71 along b, with a root mean square of 3.94. On their own k-mesh, these sums have 0.45 states per eV and atom at the Fermi level.", "The resistivity times λ is 14.2 × 10⁻¹⁶ Ω m² along a, 18.6 along c and 33.6 along b, with a harmonic mean of 19.5."]}, "run_times": {"this_property": ["r²SCAN single point with band energies, 11 runs (16 atoms, 180 k-points): from 15 s (bands at 60 k-points) to 92 s (bands at 280 k-points) on 16 vCPUs, summing to 8.3 min.", "BoltzTraP2, band interpolation and Boltzmann transport, 5 runs (16 atoms): from 4 s (11 bands, 134 irreducible k-points) to 18 s (11 bands, 1,831 irreducible k-points) on 4 vCPUs (Intel Xeon), summing to 38 s.", "Together these used 2.3 vCPU-hours."]}}